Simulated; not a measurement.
{"formula": "Ba2Pt4InBi3", "space_group": "P-4m2", "property": "optical response and colour of a metal", "method": {"name": "r²SCAN+rVV10", "program": "dft", "known_error": "In our tests on 21 metals, its reflectance near 633 nm missed the measured one by 4 percentage points in the median, but by 19 to 28 in copper, TiN and AuAl₂, and in an earlier test by 38 in VN."}, "notes": ["The spectrum is that of independent particles, without local fields or spin–orbit coupling. The free electrons' damping isn't calculated, but taken as 0.1 eV. The transitions between bands are smeared by 0.1 eV, and their lifetimes, which would smooth peaks and dips, are left out.", "A reflectance is a flat surface's at normal incidence, and the colour is that of its mirror reflection in daylight. They and ε are means over polarisations. The film is free-standing and has that mean ε, and the sunlight is AM1.5G. The sphere is far smaller than the wavelength, and a value for a range is a mean over photon energy.", "The lowest plasmon is taken as the first energy at which ε₁ rises through zero with an ε₂ under 2, or under 5 if that zero is sharp. The strongest peak of energy loss can lie far higher. Over 8 eV ε₁ often grazes zero, so the plasmon can be many eV wide, and another zero could have counted. Its energy hasn't been tested against measurement."], "structure": {"cell": {"a": 4.859, "c": 10.805}, "sites": [["Ba", "2g", 0, 0.5, 0.2426], ["Pt", "1a", 0, 0, 0], ["Pt", "1b", 0.5, 0.5, 0], ["Pt", "2g", 0, 0.5, 0.621], ["In", "1c", 0.5, 0.5, 0.5], ["Bi", "1d", 0, 0, 0.5], ["Bi", "2g", 0, 0.5, 0.8763]], "relaxed_in": "r²SCAN+rVV10", "starting_structure": "a calculated one from the Alexandria database"}, "values": {"unscreened_plasma_energy_of_free_electrons_eV": 3.81, "least_unscreened_plasma_energy_over_polarisations_eV": 2.36, "polarisation_of_plasmon_and_onset": "across c", "lowest_plasmon_eV": 11.28, "interband_onset_eV": null, "reflectance_percent": {"450 nm": 41, "550 nm": 51, "633 nm": 60, "650 nm": 59}, "permittivity_at_633_nm": {"ε1": -6.6, "ε2": 17}, "interband_ε2": {"0.5 eV": 56, "0.75 eV": 39, "1 eV": 25, "1.25 eV": 21, "1.5 eV": 18, "2 eV": 15, "3 eV": 9.1, "5 eV": 8.1}, "plasmonic_quality_−ε1/ε2_at_633_nm": 0.39, "colour_CIELAB": {"L*": 77, "a*": 4, "b*": 12, "C*": 12}, "sunlight_absorbed_by_an_opaque_piece_percent": 44, "daylight_through_a_10_nm_film_percent": 36, "width_of_hyperbolic_range_eV": 0.0, "absorption_of_a_small_sphere_in_water_um2_per_um3": {"400 to 700 nm": 22, "700 to 1350 nm": 6.7}, "mean_interband_ε2_from_800_to_2500_nm": 29}, "ground_state": {"method": "r²SCAN+rVV10", "program": "dft", "energy_above_hull_meV_per_atom": 31, "magnetic_order": "none"}, "notes_on_the_results": {"notes": ["The free electrons' plasma energy is 3.81 eV (4.4 across c and 2.4 along c). The plasmon is given for light polarised across c, where the crystal conducts best. That polarisation's ε₁ first rises through zero at 1.42 eV, but with an ε₂ of 16 that is too damped to count as a plasmon. The lowest zero that is sharp, or has little loss, is the plasmon at 11.28 eV.", "For light polarised across c, the ε₂ of the transitions between bands is already over 1 at 0.3 eV, the lowest energy that is looked at, so no onset is given. A clear window, in which it stays under 1 just above the plasmon, is looked for only where the plasmon lies under 5 eV.", "The absorption of a small sphere of it in water has no strong, clear peak between 0.5 and 5 eV, but rises to 49 μm² per μm³ by 5 eV. The sphere's plasmon needs ε₁ near −3.5 and a small ε₂.", "From 2.51 eV to 3.38 eV, ε₁ is negative for one polarisation and positive for another, and that is the widest of several such stretches. But to count as hyperbolic it has to be larger in size than ε₂ in both, and no such range is 0.05 eV wide. Within that stretch it comes nearest at 2.88 eV, where ε is −1.2 + 9.9i across c and 3.2 + 8.4i along c."]}, "run_times": {"this_property": ["r²SCAN+rVV10 single point with independent-particle optics (10 atoms, 256 k-points, 128-point k-mesh for the optics, 179 bands, k·p interpolation between the k-points): 2.7 min on 4 vCPUs (AMD EPYC)."]}}